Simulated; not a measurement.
{"formula": "VO2", "space_group": "C2/m", "property": "relaxed structure and formation energy", "method": {"name": "r²SCAN+U (U = 1 eV on V)", "program": "dft", "known_error": "On oxides and halides with a U in our tests, it missed measured formation enthalpies by 0.03 eV per atom and volumes by 1% on average. Its competing phases and elements may have used one too. Put on one zero, their energies agreed within 0.13 meV per atom in nine of ten, but about one magnetic run in fifty ended in another state."}, "notes": ["The hull is built from a list of measured and predicted phases of these elements, in the same method. Most of those were relaxed by a learned potential and then loosely by DFT, which in a few left the potential's cell as it was.", "The energies of the metals with a U, and of O₂, F₂ and Cl₂, each have a shift that is fitted to measured formation enthalpies.", "A label such as V1 counts that element's sites, in the structure's order.", "The formation energy is relative to V's fitted energy and O₂'s fitted energy.", "A real form can lie above another if it is made at high pressure or temperature. DFT can also misrank two forms, as r²SCAN puts rutile above anatase, and hcp Co above bcc.", "In our tests on six oxides and oxyhalides of Ti or V with one d electron, the gap in r²SCAN with a U was 0.1 to 0.7 eV too narrow in three, but about 0.8 too wide in the three whose measured gaps are only 0.1 to 0.2 eV.", "r²SCAN+U can choose the wrong magnetic order, or give one to a crystal that really has none.", "A U can give moments to a compound with one d electron that really has none, as it does the metal SrVO₃, and VO₂, whose ions really pair."], "caution": "Some of these results are doubtful; see the notes after them.", "values": {"formation_energy_eV_per_atom": -2.456, "energy_above_hull_meV_per_atom": 9, "band_gap_eV": 0.45, "gap_is_direct": false, "least_direct_gap_eV": 0.72, "density_g_per_cm3": 4.65, "volume_Å3_per_atom": 9.88, "magnetic_order": "ferromagnetic", "kind_of_order_is_decided_in_this_method": false, "net_moment_μB_per_formula_unit": 1.0, "dimensions_of_bonding": 3, "is_polar": false, "nearest_neighbours_Å": {"V–O": 1.77}, "neighbours": {"V1": "6 O (2 at 1.87, 2 at 1.91 and 2 at 2.03 Å) [VO₆ octahedron, angles 79 to 99°]", "V2": "6 O (1 at 1.77, 2 at 1.93 and 3 at 2.00 Å) [VO₆ octahedron, uneven bonds, angles 80 to 100°]", "O1": "3 V (2 at 1.91 and 1 at 2.00 Å)", "O2": "3 V (1 at 1.77 and 2 at 2.03 Å)", "O3": "3 V (1 at 1.87, 1 at 1.93 and 1 at 2.00 Å)"}, "shortest_distances_of_other_pairs_Å": {"V–V": 2.87}, "lowest_mixture_of_other_formulas": [{"formula": "V8O15", "space_group": "P-1", "share_of_atoms": 0.548, "formation_energy_eV_per_atom": -2.483, "structure_is_from": "the Materials Project"}, {"formula": "V6O13", "space_group": "C2/m", "share_of_atoms": 0.452, "formation_energy_eV_per_atom": -2.405, "structure_is_from": "the Materials Project"}], "energy_above_that_mixture_meV_per_atom": -8}, "measured": ["Measured at an unlisted temperature, in space group P2_1/c: a = 5.356 Å, b = 4.525 Å, c = 5.382 Å and β = 115.22° (Scientific Reports 12, 14767, 2022; COD 3000344). The relaxed volume is 0.5% larger. The relaxed crystal has another symmetry than the measured one: its cell's shape differs by strains of up to 4.0%, and its atoms are displaced by up to 0.17 Å.", "The measured band gap is 0.6 ± 0.1 eV, in a phase that strain holds, at an unstated temperature, by infrared spectroscopy and ellipsometry, on a twinned crystal, taken here to be of the form with space group C2/m (Huffman et al., arXiv:1608.08227, 2016).", "The measured enthalpy of formation is −2.466 eV per atom, at room temperature, for the crystal whose published structure has space group P2_1/c (quoted by Friedrich et al., arXiv:1811.08952, 2018).", "Measurements find no magnetic order, down to 10 K, by magnetic susceptibility, on a polycrystal, for the crystal whose published structure has space group P2_1/c (Zhang et al., Scientific Reports, 2018).", "The measured bulk modulus is 194 GPa, at room temperature, by x-ray diffraction under pressure, on a single crystal, for the crystal whose published structure has space group P2_1/c (Bouvier et al., arXiv:2309.12020, 2023).", "The measured slope of the bulk modulus with pressure is 7 ± 1, at room temperature, by x-ray diffraction under pressure, on a single crystal, for the crystal whose published structure has space group P2_1/c (Bouvier et al., arXiv:2309.12020, 2023).", "The measured pressure of the first change of structure is 13.9 GPa, to an isostructural monoclinic phase, M1′, at room temperature, by Raman spectroscopy and x-ray diffraction, on a single crystal, for the crystal whose published structure has space group P2_1/c (Bouvier et al., arXiv:2309.12020, 2023).", "A measured gap includes the effects of vibrations and of spin–orbit coupling, which usually narrow it, and an optical one is lower again by the exciton's binding. Where the gap is indirect, a value that isn't said to be direct or indirect may be the lowest direct gap.", "A measured enthalpy of formation is usually for about 298 K, and from the elements in their standard states. It includes zero-point motion and the heat that the compound and its elements take up from 0 K, which a calculated formation energy leaves out.", "Measured: density 4.05 g/cm³ (VO2(B)).", "Measured on VO2 (alpha, monoclinic, P21/c): formation enthalpy -717.6 kJ/mol (298 K).", "Measured on VO2 (P21/c): formation enthalpy -713 kJ/mol (298 K).", "Measured on V2O4 (alpha, P21/c): formation enthalpy -2.4653 eV/atom (298 K).", "Measured: volume 11.42 Å³/atom (diffraction)."], "structure": {"cell": {"a": 8.878, "b": 5.993, "c": 4.458, "beta": 90.48}, "sites": [["V", "4g", 0, 0.2396, 0], ["V", "4i", 0.2582, 0, 0.4866], ["O", "4i", 0.0972, 0, 0.7979], ["O", "4i", 0.3956, 0, 0.1997], ["O", "8j", 0.149, 0.2561, 0.2984]], "relaxed_in": "r²SCAN+U (U = 1 eV on V)", "before_relaxation": {"source": "a calculated one from the Materials Project", "space_group": "C2/m", "cell": {"a": 9.139, "b": 5.925, "c": 4.619, "beta": 91.02}, "sites": [["V", "4g", 0, 0.2314, 0], ["V", "4i", 0.2653, 0, 0.4755], ["O", "4i", 0.1027, 0, 0.8002], ["O", "4i", 0.4016, 0, 0.1915], ["O", "8j", 0.1497, 0.2489, 0.3042]]}}, "notes_on_the_results": {"notes": ["DFT reaches this structure both by itself and after a learned potential has taken the relaxation's first steps. No distortion of lower symmetry was looked for, except any that an order of spins or orbitals brings, so the crystal may be unstable against one.", "Through its 6 O, each V shares edges with 2 V, and corners with 8 V (V–O–V 127 to 134°).", "The crystal lies 9 meV per atom above another structure of this formula, one from our own calculations in space group P2_1/c. That structure has a formation energy of −2.465 eV per atom and 9.8 Å³ per atom, and is listed with 12 atoms in its primitive cell. On its own mesh of k-points, that structure's gap is 0.6 eV in r²SCAN+U (a full calculation may find another magnetic order, and a gap that differs by about 1 eV).", "Another structure of this formula, a measured one (COD 3000344) in space group P2_1/c, is level with the crystal, and has nearly the same volume.", "The magnetic order is undecided, since the lowest states are too close to rank with confidence.", "The gap depends on the order: in r²SCAN+U and on the same k-points, another state, with opposed spins and no net moment, has a gap that is 0.49 eV wider.", "Occupations of the d shells' natural orbitals, out of 1 for each spin, with U = 1 eV on V: V1, majority 0.97, 0.38, 0.29, 0.24, 0.23 and minority 0.30, 0.28, 0.18, 0.16, 0.09; V2, majority 0.97, 0.38, 0.29, 0.25, 0.22 and minority 0.30, 0.28, 0.18, 0.16, 0.09.", "The electrons with a U may settle in several states, and this is the lowest that a search found in this cell.", "The band gap is indirect, from a point near k = (0.39, 0.51, 0.09) to the zone-boundary point k = (1, 0, −0.5). Both edges of the gap belong to the majority spin. The least direct gap within one spin lies at a point near k = (0.45, 0.51, 0.12). Here k is in the reciprocal axes of the conventional cell."]}, "run_times": {"relaxation_and_ground_state": ["r²SCAN+U single point, 16 runs (12 atoms): from 4 s (160 k-points, light settings) to 14 s (72 k-points, spin-polarised) on 4 vCPUs (AMD EPYC), summing to 2.3 min.", "r²SCAN+U single point, 21 runs (spin-polarised): from 5 s (24 atoms, 96 k-points, light settings) to 25 s (12 atoms, 400 k-points) on 16 vCPUs (AMD EPYC), summing to 3.5 min.", "r²SCAN+U search for the lowest filling of the orbitals, 3 runs (12 atoms, 36 k-points, spin-polarised, light settings): 8 s to 4.3 min each on 4 vCPUs (AMD EPYC), summing to 4.8 min.", "r²SCAN+U relaxation, 10 runs (spin-polarised): from 10 s (12 atoms, 160 k-points, 7 steps) to 2.4 min (12 atoms, 160 k-points, 25 steps) on 16 vCPUs (AMD EPYC), summing to 5.4 min.", "r²SCAN+U single point with band energies, 3 runs (12 atoms, 400 k-points, spin-polarised): from 10 s (bands at 50 k-points) to 17 s (bands at 257 k-points) on 16 vCPUs (AMD EPYC), summing to 40 s.", "Together these used 3.0 vCPU-hours."]}}